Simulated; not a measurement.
{"formula": "Rh6PtSn", "space_group": "C2/m", "property": "orbital make-up of the electronic states", "method": {"name": "r²SCAN, with Löwdin's projections of the states", "program": "our DFT code", "known_error": "In our tests on 61 crystals, our DFT code and VASP agreed within 0.05 eV on a centre and 1 point on a share nine times in ten, but another choice of orbitals often changes a share by 10 to 60% of itself, and typically moves a centre by 0.1 eV, or by 0.3 for an early metal's d and 0.7 for a metal's p."}, "notes": ["Our DFT code projects the states on free atoms' orbitals, made orthogonal by Löwdin's method, and our own script averages over energy, so counts and shares are approximate.", "A shell's centre is the mean energy of the middle 80% of its filled states, over all its element's atoms, and its marks are the means around their 10% and 90% points. Its count includes its share of the bonds, so a formally empty shell has one too.", "Energies are from the Fermi level, and states are counted down to −12 eV, or −17 for Sn 5s and Sn 5p. A shell may have gaps between its marks, so its centre is a mean and needn't be a level. Weight in a distant band can pull a mark far out, and the centre too.", "Densities of states are of both spins, and are converged to about 5%, except beside narrow peaks and in dips. Those at the Fermi level are averaged over about 0.1 eV, so beside a steep edge they take in its tail.", "The rest of the states lies in shells that aren't named, such as most elements' outer s, or in no orbital, as between the atoms. Most metals' empty p shells aren't projected on, so their neighbours' counts and shares take in part of that weight.", "These states are calculated without spin–orbit coupling, which would split Pt 5d and Sn 5p."], "caution": "The crystal's structure or ground state is in some doubt; see the notes after the results.", "values": {"filled_shells": {"Rh 4d": {"electrons_per_atom": 8.2, "centre_eV": -2.83, "lower_mark_eV": -5.3, "upper_mark_eV": -0.7}, "Pt 5d": {"electrons_per_atom": 8.8, "centre_eV": -3.79, "lower_mark_eV": -5.7, "upper_mark_eV": -0.8}, "Sn 5s": {"electrons_per_atom": 1.3, "centre_eV": -8.85, "lower_mark_eV": -10.0, "upper_mark_eV": -3.7}, "Sn 5p": {"electrons_per_atom": 2.6, "centre_eV": -4.49, "lower_mark_eV": -6.3, "upper_mark_eV": -1.6}}, "states_at_the_fermi_level_per_eV_per_atom": 1.39, "mean_states_per_eV_per_atom_in_ranges_from_the_fermi_level": {"−1.5 to 0 eV": 1.3, "−0.3 to 0 eV": 1.21, "0 to 0.3 eV": 1.47, "0 to 1.5 eV": 0.78}, "shares_at_the_fermi_level_percent": {"Rh 4d": 84, "Pt 5d": 11, "Sn 5p": 1, "the rest": 3}, "states_at_the_fermi_level_per_eV_per_atom_of_its_element": {"Rh 4d": 1.56, "Pt 5d": 1.23, "Sn 5s": 0.026, "Sn 5p": 0.15}}, "structure": {"cell": {"a": 8.63, "b": 3.9, "c": 7.781, "beta": 116.84}, "sites": [["Rh", "4i", 0.2483, 0, 0.3719], ["Rh", "4i", 0.25, 0, 0.8759], ["Rh", "4i", 0.5, 0, 0.2442], ["Pt", "2a", 0, 0, 0], ["Sn", "2c", 0, 0, 0.5]], "relaxed_in": "r²SCAN", "starting_structure": "a calculated one from the Alexandria database"}, "ground_state": {"method": "r²SCAN", "program": "our DFT code", "energy_above_hull_meV_per_atom": 40, "magnetic_order": "ferromagnetic", "kind_of_order_is_decided_in_this_method": false}, "notes_on_the_results": {"notes": ["Within 1.5 eV of the Fermi level the density of states, per eV and atom and averaged over about 0.1 eV, is highest (1.66) at −1.25 eV. Within 1.5 eV of the Fermi level it is lowest (0.28) at the upper end of that range.", "The remaining notes are on the crystal's structure and ground state.", "The magnetic order is undecided, since the lowest states are too close to rank with confidence. DFT often gives a metal weak moments that the real one lacks, so this one's may not be real.", "Spin–orbit coupling takes the ground state's largest spin moment from 0.28 to 0.15 μB."]}, "run_times": {"this_property": ["Our DFT code, r²SCAN single point with density of states, 3 runs (8 atoms, 19×19×19 k-mesh for the density of states, spin-polarised): from 3.4 min (10×10×10 k-mesh) to 6.0 min (15×15×15 k-mesh) on 16 vCPUs (AMD EPYC), summing to 14 min."]}}